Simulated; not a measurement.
{"formula": "C6H6Li2O6", "space_group": "C2/m", "property": "electronic permittivity and Born charges", "method": {"name": "HSE06 perturbation theory, with the ions held, on the structure from r²SCAN+rVV10", "program": "dft", "known_error": "In our tests of HSE06 on 19 crystals without moments, the electronic permittivity was typically 2% from the measured one, and at worst 35% too low, but no tested crystal was molecular or hydrogen-bonded."}, "notes": ["The indices and the reflectance, at normal incidence, hold well below the gap and above the vibrations, and the polarisability is by Clausius and Mossotti's relation. A single permittivity is a mean over directions, and the single index and the reflectance follow from the mean electronic permittivity. The principal indices are listed lowest first, and the birefringence is their spread.", "Tensors have x along a and y in the plane of a and b, and a Born tensor is that of the atom at its site's listed position, with a row for each direction of the field. An element's sites are numbered in the structure's order.", "The structure's stability wasn't tested in HSE06.", "The remaining notes are on the crystal's structure and ground state.", "The gap in r²SCAN+rVV10 is typically 20 to 30% too narrow, by our tests."], "structure": {"cell": {"a": 15.827, "b": 6.237, "c": 7.889, "beta": 116.31}, "sites": [["Li", "4i", 0.101, 0, 0.0493], ["Li", "4i", 0.2828, 0, 0.9333], ["H", "4i", 0.1649, 0, 0.5212], ["H", "4i", 0.4874, 0, 0.1684], ["H", "8j", 0.175, 0.3175, 0.2933], ["H", "8j", 0.2445, 0.174, 0.2476], ["C", "4i", 0.0165, 0, 0.336], ["C", "4i", 0.0832, 0, 0.6795], ["C", "4i", 0.0948, 0, 0.5143], ["C", "4i", 0.4112, 0, 0.3355], ["C", "4i", 0.4179, 0, 0.5345], ["C", "4i", 0.493, 0, 0.3106], ["O", "4i", 0.0213, 0, 0.1817], ["O", "4i", 0.1491, 0, 0.8456], ["O", "4i", 0.3287, 0, 0.2012], ["O", "4i", 0.3405, 0, 0.5454], ["O", "8j", 0.1857, 0.256, 0.1901]], "relaxed_in": "r²SCAN+rVV10", "starting_structure": "a measured one from the Crystallography Open Database"}, "values": {"electronic_permittivity": 3.01, "refractive_index": 1.74, "principal_refractive_indices": [1.662, 1.733, 1.809], "birefringence": 0.147, "reflectance_below_the_gap": 0.072, "electronic_polarisability_Å3_per_formula_unit": 16.7, "electronic_permittivity_tensor": [[3.21, 0, 0.12], [0, 2.76, 0], [0.12, 0, 3.07]], "born_charges_e": [{"site": "Li1", "mean": 1.26, "tensor": [[1.08, 0, -0.14], [0, 0.88, 0], [-0.31, 0, 1.83]]}, {"site": "Li2", "mean": 1.18, "tensor": [[1.03, 0, 0.33], [0, 0.97, 0], [0.33, 0, 1.55]]}, {"site": "H1", "mean": 0.11, "tensor": [[0.03, 0, 0], [0, 0.23, 0], [0, 0, 0.08]]}, {"site": "H2", "mean": 0.09, "tensor": [[0.06, 0, 0.05], [0, 0.22, 0], [0.05, 0, -0.02]]}, {"site": "H3", "mean": 0.63, "tensor": [[0.92, -0.41, -0.59], [-0.18, 0.61, 0.25], [-0.27, 0.18, 0.37]]}, {"site": "H4", "mean": 0.66, "tensor": [[1.06, -0.43, 0.16], [-0.25, 0.6, -0.05], [0.25, -0.1, 0.32]]}, {"site": "C1", "mean": 1.36, "tensor": [[0.63, 0, -0.61], [0, 0.73, 0], [-0.66, 0, 2.71]]}, {"site": "C2", "mean": 1.18, "tensor": [[0.4, 0, 0.19], [0, 0.4, 0], [0.35, 0, 2.74]]}, {"site": "C3", "mean": -1.0, "tensor": [[-0.12, 0, 0.13], [0, -0.92, 0], [0.11, 0, -1.96]]}, {"site": "C4", "mean": 1.33, "tensor": [[2.37, 0, 1.46], [0, 0.53, 0], [1.0, 0, 1.09]]}, {"site": "C5", "mean": 1.53, "tensor": [[3.29, 0, 0.5], [0, 0.87, 0], [0.39, 0, 0.43]]}, {"site": "C6", "mean": -1.01, "tensor": [[-1.97, 0, -0.79], [0, -0.73, 0], [-0.63, 0, -0.32]]}, {"site": "O1", "mean": -1.51, "tensor": [[-1.14, 0, 0.66], [0, -0.78, 0], [1.04, 0, -2.61]]}, {"site": "O2", "mean": -1.43, "tensor": [[-0.95, 0, -0.31], [0, -0.65, 0], [-0.82, 0, -2.68]]}, {"site": "O3", "mean": -1.6, "tensor": [[-2.32, 0, -1.44], [0, -0.8, 0], [-0.8, 0, -1.67]]}, {"site": "O4", "mean": -1.73, "tensor": [[-3.3, 0, 0.55], [0, -1.13, 0], [-0.05, 0, -0.75]]}, {"site": "O5", "mean": -1.18, "tensor": [[-1.53, 0.33, 0.14], [0.15, -1.12, -0.11], [0.02, -0.05, -0.9]]}]}, "ground_state": {"method": "r²SCAN+rVV10", "program": "dft", "energy_above_hull_meV_per_atom": 170, "magnetic_order": "none"}, "run_times": {"this_property": ["HSE06 single point (40 atoms, 16 k-points): 30 s on 16 vCPUs (Intel Xeon).", "HSE06 DFPT permittivity and Born charges with their ground state (40 atoms, 16 k-points, further k-points of its own for the field's response): 2.8 min on 16 vCPUs (Intel Xeon).", "Together these used 53 vCPU-minutes."]}}